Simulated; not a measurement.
{"formula": "Rb3Ti2Cl9", "space_group": "Cmc2_1", "property": "effective masses", "method": {"name": "r²SCAN+U+rVV10 without spin–orbit coupling or phonons, as the bare bands' conductivity masses, averaged over each edge's carriers at 300 K", "program": "The DFT code and BoltzTraP2 26.3.1"}, "notes": ["A carrier's mass is the harmonic mean over directions.", "The distance to the next band is the least at one k-point, among the states within 0.1 eV of the edge.", "A density-of-states mass is that of one band with both spins which would hold as many carriers.", "The moments are held in their order, which a real crystal may have lost at 300 K. Another order, even of nearly the same energy, can halve or double a heavy mass.", "Values are capped at 50 mₑ. A heavier mass is only rough, and the interpolation's noise can make it far too light.", "These masses can depend strongly on the U, and with the same U two codes differed by a quarter in one of our tests. Real carriers in such a crystal may hop as small polarons, which are left out.", "Coordinates of k are in the reciprocal axes of the conventional cell.", "The remaining notes are on the crystal's structure and ground state.", "In our tests on five chlorides and bromides, the gap in r²SCAN with a U was up to 1.5 eV too narrow.", "r²SCAN+U+rVV10 can choose the wrong magnetic order, or give one to a crystal that really has none.", "A U can give moments to a compound with one d electron that really has none, as it does the metal SrVO₃, and VO₂, whose ions really pair.", "With a U, an order of the d orbitals can distort a crystal far more than it really does."], "caution": "Some of these results are doubtful; see the notes after them.", "values": {"electron_mass_mₑ": 5.8, "electron_masses_by_direction_mₑ": {"along a": 2.8, "along c": 6.3, "along b": "over 50"}, "electron_density_of_states_mass_mₑ": 4.6, "effective_density_of_conduction_states_at_300_K_per_cm3": 2.4e+20, "conduction_bottom_at": "zone-boundary point k = (0, 1, 0)", "distance_to_the_next_conduction_band_of_its_spin_eV": 0.0, "distance_to_the_conduction_bottom_of_the_other_spin_eV": 0.47, "hole_mass_mₑ": 11, "hole_masses_by_direction_mₑ": {"along b": 5.0, "along a": 18, "along c": 34}, "hole_density_of_states_mass_mₑ": 6.0, "effective_density_of_valence_states_at_300_K_per_cm3": 3.7e+20, "valence_top_at": "zone-boundary point k = (0, 1, 0)", "distance_to_the_next_valence_band_of_its_spin_eV": 0.0, "distance_to_the_valence_top_of_the_other_spin_eV": 1.79}, "structure": {"cell": {"a": 6.972, "b": 12.233, "c": 17.652}, "sites": [["Rb", "4a", 0, 0.0071, 0], ["Rb", "4a", 0, 0.3246, 0.3247], ["Rb", "4a", 0, 0.3365, 0.6774], ["Ti", "4a", 0, 0.3373, 0.0951], ["Ti", "4a", 0, 0.3428, 0.9085], ["Cl", "4a", 0, 0.1707, 0.1634], ["Cl", "4a", 0, 0.1785, 0.838], ["Cl", "4a", 0, 0.4986, 0.0048], ["Cl", "8b", 0.2375, 0.2592, 0.0004], ["Cl", "8b", 0.245, 0.4253, 0.8386], ["Cl", "8b", 0.2481, 0.0867, 0.6632]], "relaxed_in": "r²SCAN+U+rVV10 (U = 1.4 eV on Ti)", "starting_structure": "a calculated one from the Materials Cloud three-dimensional crystals database, as copied in the data set Massive Atomic Diversity"}, "ground_state": {"method": "r²SCAN+U+rVV10", "program": "dft", "energy_above_hull_meV_per_atom": 0, "magnetic_order": "ferromagnetic", "kind_of_order_is_decided_in_this_method": false}, "notes_on_the_results": {"notes": ["Electrons, whose edge lies at the zone-boundary point k = (0, 1, 0): 2.84 mₑ along a, 6.28 along c and 360 along b, with a harmonic mean of 5.83. Their density-of-states mass, that of one band with both spins which would hold as many carriers as all their valleys do, is 4.56 mₑ. At the edge's own wavevector, the next band of its spin lies 0.09 eV higher. Among the states within 0.1 eV of the edge, that vertical distance falls to zero. The other spin's edge lies about 0.47 eV higher.", "The remaining notes are on the crystal's structure and ground state.", "The crystal's relaxation began in space group P6_3/mmc with 28 atoms in the primitive cell, and didn't keep that symmetry.", "The magnetic order is undecided, since the lowest states are too close to rank with confidence.", "The gap depends on the order: in r²SCAN+U+rVV10 and on the same k-points, another state, with opposed spins and no net moment, has a gap that is 0.05 eV wider."], "on_the_method": {"known_error": "We have no test on magnets or on bands as narrow as its electrons' and holes', whose masses depend strongly on the functional and the U, and whose real carriers often hop as small polarons."}}, "run_times": {"this_property": ["r²SCAN+U+rVV10 single point with band energies, 5 runs (28 atoms, 81 k-points, spin-polarised): from 71 s (bands at 21 k-points) to 5.6 min (bands at 320 k-points) on 16 vCPUs (AMD EPYC), summing to 17 min.", "BoltzTraP2, band interpolation and Boltzmann transport (28 atoms, 13 bands, 153 irreducible k-points): 3 s on 4 vCPUs (AMD EPYC).", "Together these used 4.5 vCPU-hours."]}}